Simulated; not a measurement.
{"formula": "MnRhZn4", "space_group": "Immm", "property": "plasma frequency and Fermi velocity", "method": {"name": "r²SCAN", "program": "The DFT code and BoltzTraP2 26.3.1", "known_error": "In our tests on 28 metals, its plasma frequencies missed the measured ones by 13% in the median and were mostly too high, most of all in the magnets Fe and FeSn, at 1.7 and 2.6 times the measured."}, "notes": ["BoltzTraP2 interpolated the bands from 352 irreducible k-points. The sums over the Fermi surface are at 300 K, without spin–orbit coupling. The plasma frequency is Drude's, unscreened. All electrons are taken to have one mean free path λ, which isn't calculated. Correlations that make electrons heavier are left out.", "These are the figures of the magnetic order that is given, and can change much with that order.", "The remaining notes are on the crystal's structure and ground state.", "r²SCAN can give a metal moments that are too large, or that the real one lacks, and can choose the wrong order."], "structure": {"cell": {"a": 4.223, "b": 5.35, "c": 7.297}, "sites": [["Mn", "2a", 0, 0, 0], ["Rh", "2d", 0.5, 0, 0.5], ["Zn", "8l", 0, 0.2493, 0.3346]], "relaxed_in": "r²SCAN", "starting_structure": "a calculated one from the Alexandria database"}, "values": {"plasma_frequency_eV": 3.58, "rms_fermi_velocity_1e5_m_per_s": 5.61, "resistivity_times_mean_free_path_1e-16_ohm_m2": 22.7, "lowest_plasma_frequency_eV": 2.72, "highest_plasma_frequency_eV": 4.79, "resistivity_times_mean_free_path_along_best_axis_1e-16_ohm_m2": 13.1, "resistivity_times_mean_free_path_along_worst_axis_1e-16_ohm_m2": 37.3}, "ground_state": {"method": "r²SCAN", "program": "dft", "energy_above_hull_meV_per_atom": 11, "magnetic_order": "antiferromagnetic"}, "notes_on_the_results": {"notes": ["The plasma frequency is 4.79 eV along a, 2.84 along b and 2.72 along c, with a root mean square of 3.58. On their own k-mesh, these sums have 0.21 states per eV and atom at the Fermi level.", "The resistivity times λ is 13.1 × 10⁻¹⁶ Ω m² along a, 34.6 along c and 37.3 along b, with a harmonic mean of 22.7."]}, "run_times": {"this_property": ["r²SCAN single point with band energies, 3 runs (12 atoms, 576 k-points, spin-polarised): from 22 s (bands at 134 k-points) to 49 s (bands at 320 k-points) on 16 vCPUs (AMD EPYC), summing to 1.7 min.", "BoltzTraP2, band interpolation and Boltzmann transport, 2 runs (12 atoms, 10 bands): 6 s (134 irreducible k-points) and 8 s (352 irreducible k-points) on 4 vCPUs (AMD EPYC).", "Together these used 28 vCPU-minutes."]}}